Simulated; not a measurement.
{"material": "amorphous SiO₂/largely crystalline HfO₂ with an oxide layer of Ho, at 3.6×10¹⁴ cations/cm²", "family": "thinner and thicker dipole layers between amorphous silica and largely crystalline hafnia", "design": {"dopant": "Ho", "codopant": null, "share": 50, "cations": 4}, "added_cations_1e14_per_cm2": {"Ho": 3.63}, "method": "Learned potentials made this structure. NEP89 quenched the two films, and PET-MAD relaxed them, and then, with every mass set to 25 u, melted the middle of the stack at 5000 K, held it at 3200 K for 4.5 ps, cooled it to 1400 K in 9 ps and then to 100 K, and relaxed it. r²SCAN in our DFT code at 500 eV (PAW, Γ point, dipole correction) then relaxed it for up to 12 steps, towards 0.12 eV/Å. Atoms tagged 0 stayed where the potentials put them, and those tagged 2 moved as one body. The undoped stacks' and crystalline oxides' values were calculated beforehand in our DFT code, with the same PAW files. A threshold shift is the vacuum step of a blank, which is the same stack with a layer of HfO₂, less this stack's. The learned potential is poor for open 4f shells, so it melted Y in place of Ho, and only the DFT relaxation tells the two apart. There Ho is trivalent, with its 4f electrons held in the core, so their levels are left out of the gap. The blank's layer has as many cations as this one. What HSE06 adds to the blank is taken from a blank with eight. No cell was tested for whether bonds still join the silica to the hafnia.", "check_against_measurements": "At this dose the method failed its check. With La, Al and Y, mean shifts from the blank were 0.165 V off, where predicting no shift gives 0.166, though the three came out in the measured order. From the stack with no layer, which wasn't the check's zero, they were 0.05 V off. The measured values were interpolated or scaled from other doses, and the other elements and quantities are unchecked at this one. No measured shift was compared for Ho.", "limits": "There is no silicon channel, gate metal or fixed charge, and the layer was put at the interface by hand. The potentials have no explicit long-range electrostatics. PET-MAD's energies favour large dipoles more than r²SCAN's do, so it probably exaggerates differences between layers. The slab's free faces can set its gap. The melt's height is fixed by an assumed volume for each oxide, which the added thickness mostly repeats.", "note": "This is one small glass. Its step scatters from glass to glass by 0.6 to 1.2 V, depending on the layer, so only the mean of many is a prediction. A state's shares are as our DFT code divides it among the atoms, and another division would give other shares.", "caution": "Some of these results are doubtful; see the notes after them.", "zero_of_the_shifts": "The blank only adds HfO₂ to HfO₂, which should shift nothing, yet its vacuum step lies 0.21 ± 0.05 V from that of the stack with no layer, for an unknown cause. So the zero of these shifts is unsure by about that much, and those from the blank were mostly more negative than the measured ones. This layer's mean shift is negative from the blank and positive from the stack with no layer, so the calculation doesn't show which way it moves a threshold.", "threshold_shift_of_all_cells_V": {"mean": -0.063, "standard_error": 0.062, "cells": 128, "mean_from_the_stack_with_no_layer": 0.15}, "r2SCAN": {"vacuum_step_hafnia_less_silica_eV": -1.232, "slab_gap_eV": 4.359, "highest_filled_state_shares": {"Si": 0.01, "O": 0.95, "Hf": 0.04, "Ho": 0.0}, "lowest_empty_state_shares": {"Si": 0.01, "O": 0.45, "Hf": 0.53, "Ho": 0.01}, "threshold_shift_V": -0.48, "largest_force_left_eV_per_angstrom": 0.103, "dopants": {"Ho": {"effective_coordination_number": 5.19, "oxygen_bond_angstrom": 2.268, "share_of_its_oxygens_on_Si": 0.56, "share_of_its_oxygens_on_Hf": 0.75}}, "Si_O_Si_bridges": 40, "oxygens_on_one_Si": 16, "O_O_bonds": 0}, "structure_from_the_learned_potentials": {"cell_angstrom": [10.5, 10.5, 28.0], "elements": "Si O Si O O O O Si Si Si O Si Si O O O O O Si O O O Si Si O O Si O O Si Si O Si O O O O O Si O O Si O O O O O Si Si O O O O Si Si O O O O O O Si Si O O O O Si O Si O O O Hf Hf O Hf Hf O Hf Hf O O O O O O O O O Hf Hf Hf O O O O O O O Hf Hf Hf Hf O O O O Hf O O O Hf O O Hf O O O O O Hf O O O O O Hf O O O O Hf O Hf Hf Hf Hf O O O O O Hf Ho O O O Ho Ho Ho O O O", "tags": "1111100100001101100111010101011000010011100001010010110000011100101110112221112112112111112221111212111212121111121222121121221211121111121112211111111111", "positions_angstrom": [[6.361, 6.577, 9.687], [9.733, 9.536, 12.488], [1.87, 5.595, 12.055], [5.55, 1.369, 18.318], [7.034, 0.602, 9.34], [4.228, 0.771, 5.976], [3.615, 0.023, 8.33], [0.617, 7.096, 9.828], [8.544, 1.323, 6.092], [1.654, 8.799, 6.596], [7.317, 7.693, 6.073], [6.32, 3.353, 6.128], [2.693, 6.822, 14.89], [8.687, 4.211, 11.803], [10.498, 6.438, 8.517], [6.533, 5.341, 10.73], [2.189, 7.39, 9.576], [3.289, 8.769, 6.427], [4.272, 9.977, 6.945], [6.823, 7.91, 10.526], [5.969, 9.596, 14.644], [2.093, 6.544, 13.378], [1.027, 1.058, 5.807], [6.444, 2.101, 9.096], [3.034, 5.487, 7.993], [5.089, 2.16, 9.972], [7.544, 6.204, 6.716], [10.082, 8.243, 10.219], [8.376, 9.32, 7.956], [4.874, 2.191, 11.596], [7.235, 3.939, 11.159], [3.107, 3.1, 7.102], [0.102, 6.146, 6.937], [7.594, 2.522, 5.543], [7.888, 10.376, 5.676], [0.58, 6.078, 11.12], [9.104, 5.886, 6.408], [1.35, 9.315, 8.138], [5.834, 0.048, 15.917], [9.65, 0.209, 10.04], [7.613, 8.1, 13.209], [2.081, 4.222, 7.637], [1.308, 1.248, 7.413], [0.946, 4.78, 6.63], [2.177, 1.953, 5.029], [1.212, 4.205, 12.528], [8.712, 1.345, 7.736], [6.546, 8.634, 11.946], [7.343, 9.203, 6.676], [6.665, 4.953, 6.135], [3.11, 5.503, 10.972], [1.139, 9.95, 5.549], [5.079, 8.381, 12.573], [3.293, 6.206, 9.462], [8.544, 0.18, 8.86], [5.803, 9.532, 7.068], [6.145, 2.661, 7.606], [0.892, 7.412, 6.288], [7.179, 6.339, 8.294], [9.426, 2.775, 14.158], [1.292, 3.835, 9.007], [10.411, 9.586, 11.041], [2.012, 0.276, 8.524], [4.918, 3.121, 5.291], [3.404, 2.745, 11.907], [10.025, 1.533, 5.447], [1.833, 1.19, 9.802], [8.323, 9.71, 13.223], [7.557, 3.101, 9.794], [3.613, 2.255, 5.802], [4.796, 6.77, 9.363], [7.205, 10.131, 12.062], [2.102, 9.606, 21.122], [9.108, 7.934, 22.252], [0.369, 5.498, 20.644], [0.517, 6.225, 18.658], [9.118, 2.603, 20.018], [4.058, 9.966, 13.842], [9.117, 4.508, 21.15], [3.897, 4.962, 17.057], [5.666, 7.815, 18.513], [7.358, 6.689, 22.38], [3.825, 6.267, 18.596], [7.462, 1.128, 19.93], [5.606, 1.542, 21.827], [3.89, 8.867, 18.787], [7.376, 8.812, 19.009], [2.127, 4.117, 17.07], [4.304, 0.578, 15.763], [2.429, 0.569, 13.76], [3.849, 0.207, 21.659], [7.35, 0.206, 21.671], [5.605, 7.943, 22.246], [2.081, 9.637, 17.276], [3.862, 3.631, 19.468], [8.552, 0.092, 14.503], [2.13, 1.553, 18.111], [3.86, 9.129, 22.962], [8.953, 3.915, 16.592], [9.108, 1.538, 21.843], [0.423, 0.262, 17.838], [2.325, 0.941, 11.709], [3.721, 0.307, 17.947], [3.868, 5.501, 20.643], [3.912, 5.731, 15.133], [2.107, 1.542, 21.825], [9.034, 1.625, 17.989], [2.097, 7.036, 20.446], [7.354, 5.214, 16.863], [3.742, 1.074, 19.89], [5.815, 9.601, 17.241], [5.669, 4.134, 17.094], [2.102, 2.573, 19.966], [5.619, 4.515, 21.14], [9.097, 9.668, 17.384], [0.347, 0.204, 21.67], [5.599, 7.035, 20.44], [3.858, 6.687, 22.383], [0.392, 8.806, 18.876], [0.354, 9.124, 22.971], [5.854, 6.9, 16.734], [7.453, 0.229, 18.158], [7.348, 9.127, 22.971], [0.488, 4.848, 14.993], [2.118, 4.512, 21.141], [0.359, 6.684, 22.389], [7.37, 3.592, 19.552], [7.373, 5.499, 20.642], [0.337, 3.621, 19.457], [4.61, 0.634, 12.177], [0.64, 1.798, 12.172], [5.607, 9.607, 21.11], [8.931, 1.731, 15.734], [0.322, 1.271, 15.995], [0.288, 5.013, 16.924], [9.151, 7.808, 18.447], [5.604, 2.582, 19.973], [2.104, 7.938, 22.251], [6.186, 3.07, 12.103], [7.328, 6.207, 18.713], [0.309, 1.05, 19.815], [9.111, 7.031, 20.444], [9.102, 9.602, 21.125], [2.083, 7.829, 18.367], [0.168, 3.335, 10.705], [1.907, 6.83, 16.367], [9.17, 6.533, 16.872], [1.486, 9.634, 11.308], [1.152, 2.551, 14.189], [5.814, 7.211, 14.578], [9.134, 4.863, 13.905], [6.996, 1.109, 16.235], [3.499, 8.238, 14.743], [7.261, 5.556, 14.848]]}, "structure_after_r2SCAN": {"cell_angstrom": [10.5, 10.5, 28.0], "elements": "Si O Si O O O O Si Si Si O Si Si O O O O O Si O O O Si Si O O Si O O Si Si O Si O O O O O Si O O Si O O O O O Si Si O O O O Si Si O O O O O O Si Si O O O O Si O Si O O O Hf Hf O Hf Hf O Hf Hf O O O O O O O O O Hf Hf Hf O O O O O O O Hf Hf Hf Hf O O O O Hf O O O Hf O O Hf O O O O O Hf O O O O O Hf O O O O Hf O Hf Hf Hf Hf O O O O O Hf Ho O O O Ho Ho Ho O O O", "tags": "1111100100001101100111010101011000010011100001010010110000011100101110112221112112112111112221111212111212121111121222121121221211121111121112211111111111", "positions_angstrom": [[6.431, 6.565, 9.7], [10.027, 9.466, 12.396], [1.891, 5.504, 11.96], [5.938, 1.136, 18.166], [7.043, 0.62, 9.361], [4.228, 0.771, 5.976], [3.615, 0.023, 8.33], [0.655, 7.115, 9.808], [8.544, 1.323, 6.092], [1.654, 8.799, 6.596], [7.317, 7.693, 6.073], [6.32, 3.353, 6.128], [3.055, 6.606, 14.751], [8.874, 4.038, 11.69], [10.498, 6.438, 8.517], [6.716, 5.389, 10.797], [2.238, 7.372, 9.535], [3.289, 8.769, 6.427], [4.272, 9.977, 6.945], [6.97, 7.944, 10.378], [6.314, 9.377, 14.516], [2.287, 6.314, 13.336], [1.027, 1.058, 5.807], [6.436, 2.119, 9.102], [3.034, 5.487, 7.993], [5.1, 2.213, 10.021], [7.544, 6.204, 6.716], [10.11, 8.3, 10.067], [8.376, 9.32, 7.956], [5.009, 2.194, 11.668], [7.372, 3.931, 11.132], [3.107, 3.1, 7.102], [0.102, 6.146, 6.937], [7.594, 2.522, 5.543], [7.888, 10.376, 5.676], [0.643, 6.28, 11.216], [9.104, 5.886, 6.408], [1.35, 9.315, 8.138], [6.204, -0.15, 15.769], [9.711, 0.284, 10.006], [7.888, 7.995, 13.013], [2.081, 4.222, 7.637], [1.308, 1.248, 7.413], [0.946, 4.78, 6.63], [2.177, 1.953, 5.029], [1.126, 4.128, 12.326], [8.712, 1.345, 7.736], [6.796, 8.616, 11.826], [7.343, 9.203, 6.676], [6.665, 4.953, 6.135], [3.11, 5.38, 10.878], [1.139, 9.95, 5.549], [5.331, 8.332, 12.432], [3.329, 6.18, 9.443], [8.544, 0.18, 8.86], [5.803, 9.532, 7.068], [6.145, 2.661, 7.606], [0.892, 7.412, 6.288], [7.179, 6.339, 8.294], [9.739, 2.63, 14.032], [1.292, 3.831, 9.0], [10.547, 9.594, 10.898], [2.012, 0.276, 8.524], [4.918, 3.121, 5.291], [3.535, 2.659, 12.136], [10.025, 1.533, 5.447], [1.864, 1.268, 9.778], [8.605, 9.581, 13.117], [7.559, 3.131, 9.728], [3.613, 2.255, 5.802], [4.85, 6.704, 9.433], [7.494, 10.09, 11.981], [2.504, 9.35, 20.934], [9.51, 7.678, 22.065], [0.771, 5.242, 20.456], [0.915, 5.993, 18.495], [9.515, 2.345, 19.83], [4.365, 9.78, 13.745], [9.52, 4.252, 20.962], [4.29, 4.754, 16.847], [6.062, 7.572, 18.327], [7.761, 6.433, 22.192], [4.256, 6.024, 18.414], [7.866, 0.873, 19.747], [6.009, 1.286, 21.639], [4.287, 8.625, 18.629], [7.772, 8.568, 18.826], [2.551, 3.885, 16.936], [4.67, 0.391, 15.618], [2.672, 0.259, 13.612], [4.252, -0.05, 21.472], [7.753, -0.05, 21.483], [6.008, 7.686, 22.058], [2.484, 9.398, 17.093], [4.268, 3.377, 19.3], [8.874, -0.094, 14.42], [2.525, 1.309, 17.926], [4.263, 8.872, 22.775], [9.3, 3.676, 16.512], [9.511, 1.282, 21.655], [0.824, 0.028, 17.641], [2.574, 0.77, 11.63], [4.121, 0.058, 17.789], [4.271, 5.245, 20.455], [4.298, 5.526, 14.915], [2.51, 1.286, 21.637], [9.433, 1.369, 17.823], [2.5, 6.779, 20.258], [7.748, 5.032, 16.63], [4.121, 0.83, 19.715], [6.175, 9.389, 17.084], [6.066, 3.942, 16.843], [2.507, 2.319, 19.773], [6.021, 4.259, 20.952], [9.502, 9.418, 17.205], [0.75, -0.052, 21.482], [6.001, 6.778, 20.252], [4.261, 6.431, 22.195], [0.796, 8.577, 18.697], [0.756, 8.868, 22.783], [6.262, 6.721, 16.513], [7.85, -0.026, 17.982], [7.75, 8.871, 22.783], [0.888, 4.505, 14.921], [2.52, 4.256, 20.953], [0.761, 6.427, 22.201], [7.771, 3.336, 19.387], [7.776, 5.242, 20.454], [0.723, 3.39, 19.21], [4.864, 0.588, 12.119], [0.915, 1.606, 12.15], [6.01, 9.351, 20.923], [9.288, 1.564, 15.596], [0.694, 1.115, 15.819], [0.65, 4.691, 16.849], [9.562, 7.568, 18.263], [6.01, 2.333, 19.808], [2.507, 7.682, 22.063], [6.324, 3.088, 12.105], [7.71, 5.965, 18.514], [0.712, 0.809, 19.632], [9.514, 6.775, 20.257], [9.504, 9.346, 20.937], [2.487, 7.591, 18.196], [0.257, 2.935, 10.567], [2.346, 6.599, 16.247], [9.607, 6.279, 16.706], [1.645, 9.592, 11.006], [1.482, 2.422, 14.066], [6.172, 7.005, 14.386], [9.592, 4.707, 13.681], [7.353, 0.916, 16.1], [3.861, 8.01, 14.578], [7.713, 5.422, 14.629]]}, "notes_on_the_results": {"known_limit": "Where our DFT code holds a lanthanide's 4f shell in the core, it uses pslibrary's PAW files with an added f projector. That projector was set by agreement with VASP, so a repeat in VASP isn't wholly independent. "}, "run_times": ["melt and quench of 2 cells with the learned potential PET-MAD, 64 runs (154 atoms): 1,901 to 5,498 s each on 4 vCPUs (AMD EPYC, Intel Xeon).", "r²SCAN relaxation in our DFT code, 128 runs (154 atoms): 103 to 530 s each on 16 vCPUs (AMD EPYC, Intel Xeon).", "HSE06 single point in our DFT code, 4 runs (154 atoms): 610 to 1,066 s each on 16 vCPUs (AMD EPYC, Intel Xeon)."]}